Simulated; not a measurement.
{"formula": "Rb3Sr2NpS6", "space_group": "C2/m", "property": "effective masses", "method": {"name": "r²SCAN+rVV10 without spin–orbit coupling or phonons, as the bare bands' conductivity masses, averaged over each edge's carriers at 300 K", "program": "The DFT code and BoltzTraP2 26.3.1"}, "notes": ["A carrier's mass is the harmonic mean over directions.", "The distance to the next band is the least at one k-point, among the states within 0.1 eV of the edge.", "The masses are averaged over magnetic domains.", "The moments are held in their order, which a real crystal may have lost at 300 K. Another order, even of nearly the same energy, can halve or double a heavy mass.", "Values are capped at 50 mₑ. A heavier mass is only rough, and the interpolation's noise can make it far too light.", "In reality an actinide's 5f bands are much changed by spin–orbit coupling and by correlation, which are left out, so the figures for any edge that is made of them are only a rough guide.", "The remaining notes are on the crystal's structure and ground state.", "A partly filled 5f shell has several states in r²SCAN, and a calculation can end in one that is up to 0.1 eV per atom above the lowest, with another gap and another ranking of the magnetic orders.", "The ground state's moments on neptunium are the spins alone, without the orbital moments that spin–orbit coupling brings. The real moments on neptunium, and their order, may be quite different, or they may vanish.", "r²SCAN puts the filled 5f levels of neptunium too high and the empty ones too low, so the real gap may be much wider than r²SCAN's.", "r²SCAN+rVV10 can choose the wrong magnetic order, or give one to a crystal that really has none."], "caution": "Some of these results are doubtful; see the notes after them.", "values": {"electron_mass_mₑ": 5.0, "electron_masses_by_direction_mₑ": {"along b": 2.6, "at 3° from a": 6.7, "at 3° from the normal to the ab plane": 18}, "electron_density_of_states_mass_mₑ": 5.1, "effective_density_of_conduction_states_at_300_K_per_cm3": 2.9e+20, "distance_to_the_next_conduction_band_of_its_spin_eV": 0.0, "hole_mass_mₑ": 7.8, "hole_masses_by_direction_mₑ": {"along b": 3.6, "at 2° from a": 10, "at 2° from the normal to the ab plane": "over 50"}, "hole_density_of_states_mass_mₑ": 7.5, "effective_density_of_valence_states_at_300_K_per_cm3": 5.2e+20, "distance_to_the_next_valence_band_of_its_spin_eV": 0.2}, "structure": {"cell": {"a": 7.321, "b": 12.663, "c": 7.97, "beta": 107.83}, "sites": [["Rb", "2a", 0, 0, 0], ["Rb", "4g", 0, 0.3262, 0], ["Sr", "4h", 0, 0.1662, 0.5], ["Np", "2d", 0, 0.5, 0.5], ["S", "4i", 0.2704, 0, 0.7005], ["S", "8j", 0.2157, 0.3506, 0.6985]], "relaxed_in": "r²SCAN+rVV10", "starting_structure": "a calculated one from the Alexandria database"}, "ground_state": {"method": "r²SCAN+rVV10", "program": "dft", "energy_above_hull_meV_per_atom": 12, "magnetic_order": "antiferromagnetic"}, "notes_on_the_results": {"notes": ["Holes: 3.62 mₑ along b, 10.1 at 2° from a and 86 at 2° from the normal to the ab plane, with a harmonic mean of 7.76. Their density-of-states mass, with all bands and valleys, is 7.50 mₑ. At the edge's own wavevector, the next band of its spin lies 0.33 eV lower. Among the states within 0.1 eV of the edge, that vertical distance falls to about 0.20 eV.", "The gap of these bands, 0.81 eV, is well under HSE06's, 1.98, so their edges may be other states than the real ones, or have other shapes.", "The magnetic cell is twice as large as the crystal's primitive cell. That folds the bands, so the next band can be the same one, brought from another wavevector."], "on_the_method": {"known_error": "We have no test on magnets or on bands as narrow as its electrons' and holes', whose masses depend strongly on the functional, and whose real carriers often hop as small polarons."}}, "run_times": {"this_property": ["r²SCAN+rVV10 single point with band energies, 5 runs (24 atoms, 72 k-points, spin-polarised): from 2.6 min (bands at 54 k-points) to 5.9 min (bands at 285 k-points) on 16 vCPUs (AMD EPYC), summing to 22 min.", "BoltzTraP2, band interpolation and Boltzmann transport (24 atoms, 12 bands, 353 irreducible k-points): 5 s on 4 vCPUs (AMD EPYC).", "Together these used 5.9 vCPU-hours."]}}